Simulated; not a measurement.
{"series": "Knocking Ti, kicked with all its shared ligands, off bare TiN(100), along the normal, after a modification (1 in the cell, or 1.4 per nm²)", "what_changes": "the modifier, and with it the site", "about": "These values are gathered from the members' own records, and the series may have further members that aren't given here. A pair of members is compared in the methods that have both. The methods disagree on it if two put it in opposite orders, each by more than any stated margin, and it's otherwise too close to tell if one is within that margin. Signs are counted likewise. A percentage is null where the mean size is within the margin. Agreement between methods doesn't show that they're right.", "quantities": [{"quantity": "the least kick that takes it off, in eV", "methods_and_checks": ["Molecular dynamics in r²SCAN in VASP, on few k-points, with each threshold found to within 3%. Where surfaces are compared, each has one site, chosen for its few bonds to the host, and beside a foreign atom if any is. It needn't be the easiest site. A group's atoms all get the same velocity, and the threshold for a recoil of just one of them could be quite different. A sample was searched again in other functionals. Three thresholds in r²SCAN were checked against electron-beam damage. A threshold's largest part is the energy to free an atom, which was checked by 24 elements' cohesive energies, without zero-point or spin–orbit terms. In r²SCAN those are a mean of 0.36 eV (6%) off, and the differences between elements 0.51 eV (25%), of which 94% have the right sign. The three thresholds meet the marks that were set beforehand, and those differences miss theirs, of 20%. Neither check has a surface of this sort, so it's unchecked."], "members": [{"member": "N replaced by 2 O: TiO₂ from atom 48, with 8 bonds to N and Ti", "note": "After a weaker kick it comes back while moving fast sideways, and might then bounce off.", "r²SCAN": 12.5}, {"member": "N replaced by 3 F: TiF₂ from atom 48, with 8 bonds to N and Ti", "note": "After a weaker kick it comes back while moving fast sideways, and might then bounce off.", "r²SCAN": 8.92}]}, {"quantity": "the frozen removal energy, in eV", "methods_and_checks": ["In VASP, on few k-points. The energy to take the kicked atoms far away with every atom frozen, theirs and the slab's, as single points on the r²SCAN structure. The slab and the free atoms are each neutral, and each the lowest that a few starting spins led to. The other methods start from r²SCAN's electronic states, and only rVV10 has long-range dispersion. Nothing relaxes, so it's more than a desorption energy. It can't be measured."], "members": [{"member": "N replaced by 2 O: TiO₂ from atom 48, with 8 bonds to N and Ti", "r²SCAN": 11.78, "r²SCAN+rVV10": 12.19, "PBEsol": 11.71, "RPBE": 9.76}, {"member": "N replaced by 3 F: TiF₂ from atom 48, with 8 bonds to N and Ti", "r²SCAN": 9.13, "r²SCAN+rVV10": 9.56, "PBEsol": 9.7, "RPBE": 7.5}], "agreement": {"margin": 0.1, "all methods": {"on_each_member's_sign": {"agree": 2, "disagree": 0}, "on_each_pair's_order": {"agree": 1, "disagree": 0}}, "r²SCAN+rVV10 against r²SCAN": {"on_each_member's_sign": {"agree": 2, "disagree": 0}, "on_each_pair's_order": {"agree": 1, "disagree": 0}, "mean_difference": 0.42, "mean_absolute_difference_as_percent_of_the_mean_size": 4.0, "mean_absolute_difference_in_changes_between_members_as_percent_of_their_mean_size": 0.8}, "PBEsol against r²SCAN": {"on_each_member's_sign": {"agree": 2, "disagree": 0}, "on_each_pair's_order": {"agree": 1, "disagree": 0}, "mean_difference": 0.25, "mean_absolute_difference_as_percent_of_the_mean_size": 3.1, "mean_absolute_difference_in_changes_between_members_as_percent_of_their_mean_size": 24.2}, "RPBE against r²SCAN": {"on_each_member's_sign": {"agree": 2, "disagree": 0}, "on_each_pair's_order": {"agree": 1, "disagree": 0}, "mean_difference": -1.83, "mean_absolute_difference_as_percent_of_the_mean_size": 17.5, "mean_absolute_difference_in_changes_between_members_as_percent_of_their_mean_size": 14.7}}}]}